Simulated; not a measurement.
{"formula": "C22H24Cd2N6O14", "space_group": "P-1", "property": "relaxed structure and formation energy", "method": {"name": "r²SCAN+rVV10", "program": "dft", "known_error": "On molecular and organic crystals with hydrogen in our tests, none with a Hubbard U, it put 14 formation energies 0.1 eV per atom below their measured enthalpies, and made volumes 5% too small, on average. Its competing phases and elements may have used any of our builds. Put on one zero, their energies agreed within 0.13 meV per atom in nine of ten, but about one magnetic run in fifty ended in another state."}, "notes": ["The hull is built from a list of measured and predicted phases of these elements, in the same method. Most of those were relaxed by a learned potential and then loosely by DFT, which in a few left the potential's cell as it was.", "The formation energy leaves out zero-point energy, which matters with so much hydrogen.", "An organic compound can lie far above the hull and still keep, since its bonds change only over high barriers.", "The groups are judged by their atoms' distances, and leave out bonds to metals.", "A label such as N1 counts that element's sites, in the structure's order.", "The formation energy is relative to N₂ molecules, H₂ molecules, hcp Cd, graphite and O₂ molecules.", "Our list of phases has no other structure of this formula, so none was compared.", "The gap in r²SCAN+rVV10 is typically 20 to 30% too narrow, by our tests."], "structure": {"cell": {"a": 7.378, "b": 9.313, "c": 10.258, "alpha": 86.93, "beta": 71.66, "gamma": 72.75}, "sites": [["N", "2i", 0.1189, 0.3509, 0.362], ["N", "2i", 0.2346, 0.2152, 0.3859], ["N", "2i", 0.3457, 0.2716, 0.166], ["H", "2i", 0.0654, 0.038, 0.5813], ["H", "2i", 0.0608, 0.7815, 0.9431], ["H", "2i", 0.0642, 0.2328, 0.7223], ["H", "2i", 0.0963, 0.6265, 0.448], ["H", "2i", 0.1206, 0.4858, 0.1868], ["H", "2i", 0.1579, 0.4917, 0.5697], ["H", "2i", 0.2431, 0.2183, 0.5899], ["H", "2i", 0.3007, 0.1109, 0.9372], ["H", "2i", 0.3034, 0.2068, 0.8015], ["H", "2i", 0.4205, 0.7386, 0.3643], ["H", "2i", 0.4801, 0.5986, 0.5518], ["H", "2i", 0.482, 0.0628, 0.2457], ["Cd", "2i", 0.4537, 0.707, 0.0514], ["C", "2i", 0.0401, 0.5543, 0.5279], ["C", "2i", 0.0473, 0.924, 0.7713], ["C", "2i", 0.1257, 0.9374, 0.6303], ["C", "2i", 0.1216, 0.7928, 0.8337], ["C", "2i", 0.1199, 0.9488, 0.1468], ["C", "2i", 0.1869, 0.3836, 0.2309], ["C", "2i", 0.2775, 0.8185, 0.5496], ["C", "2i", 0.2791, 0.6767, 0.7538], ["C", "2i", 0.3561, 0.6891, 0.6123], ["C", "2i", 0.3686, 0.1705, 0.2646], ["C", "2i", 0.3746, 0.5417, 0.8194], ["O", "2i", 0.1398, 0.8172, 0.1938], ["O", "2i", 0.1858, 0.2648, 0.682], ["O", "2i", 0.2406, 0.9705, 0.0358], ["O", "2i", 0.3267, 0.5431, 0.9505], ["O", "2i", 0.3426, 0.8355, 0.4131], ["O", "2i", 0.3696, 0.1735, 0.8722], ["O", "2i", 0.4952, 0.5684, 0.2541]], "relaxed_in": "r²SCAN+rVV10", "before_relaxation": {"source": "a measured one from the Crystallography Open Database", "space_group": "P-1", "cell": {"a": 7.619, "b": 9.581, "c": 10.527, "alpha": 85.45, "beta": 69.83, "gamma": 70.51}, "sites": [["N", "2i", 0.1226, 0.3554, 0.3611], ["N", "2i", 0.2407, 0.2204, 0.3841], ["N", "2i", 0.3505, 0.2772, 0.1661], ["H", "2i", 0.0649, 0.016, 0.5939], ["H", "2i", 0.0676, 0.7856, 0.9298], ["H", "2i", 0.081, 0.231, 0.731], ["H", "2i", 0.0926, 0.6104, 0.457], ["H", "2i", 0.133, 0.4719, 0.1936], ["H", "2i", 0.1441, 0.4898, 0.5606], ["H", "2i", 0.272, 0.19, 0.63], ["H", "2i", 0.303, 0.134, 0.942], ["H", "2i", 0.315, 0.21, 0.82], ["H", "2i", 0.4058, 0.7477, 0.3814], ["H", "2i", 0.453, 0.6063, 0.5657], ["H", "2i", 0.4752, 0.0876, 0.2472], ["Cd", "2i", 0.4567, 0.7049, 0.0503], ["C", "2i", 0.039, 0.5499, 0.528], ["C", "2i", 0.0413, 0.9214, 0.7746], ["C", "2i", 0.1171, 0.9302, 0.6349], ["C", "2i", 0.1199, 0.7932, 0.8366], ["C", "2i", 0.1277, 0.9512, 0.1437], ["C", "2i", 0.1903, 0.3859, 0.2322], ["C", "2i", 0.27, 0.8121, 0.5559], ["C", "2i", 0.2778, 0.6766, 0.7577], ["C", "2i", 0.3502, 0.6855, 0.618], ["C", "2i", 0.3734, 0.1781, 0.2642], ["C", "2i", 0.3749, 0.5438, 0.8235], ["O", "2i", 0.1465, 0.822, 0.1901], ["O", "2i", 0.1852, 0.2561, 0.6905], ["O", "2i", 0.2475, 0.971, 0.0348], ["O", "2i", 0.3318, 0.5475, 0.951], ["O", "2i", 0.3325, 0.828, 0.4195], ["O", "2i", 0.3569, 0.1902, 0.8877], ["O", "2i", 0.4987, 0.5676, 0.2488]]}}, "values": {"formation_energy_eV_per_atom": -0.512, "energy_above_hull_meV_per_atom": 176, "cohesive_energy_eV_per_atom": 4.88, "band_gap_eV": 3.26, "gap_is_direct": false, "least_direct_gap_eV": 3.29, "density_g_per_cm3": 2.14, "volume_Å3_per_atom": 9.39, "magnetic_order": "none", "covalent_groups_of_non_metals_per_formula_unit": {"C6H8N6": 1, "C8H4O5": 2, "H2O": 4}, "dimensions_of_bonding": 2, "is_polar": false, "nearest_neighbours_Å": {"H–O": 0.97, "H–C": 1.08, "C–O": 1.25, "N–C": 1.32, "C–C": 1.39, "Cd–O": 2.27}, "neighbours": {"N1": "2 C at 1.33 and 1.45 Å and 1 N at 1.36 Å", "N2": "1 C at 1.32 Å and 1 N at 1.36 Å (C–N–N 103°)", "N3": "2 C at 1.33 and 1.36 Å (104° apart) and 1 Cd at 2.29 Å", "H1, H2, H4, H5, H6, H11 and H12": "1 C at 1.08 to 1.09 Å", "H3, H8 and H9": "1 O at 0.98 to 0.99 Å, facing 1 O at 1.67 to 1.69 Å (O–H···O 165 to 179°)", "H7": "1 O at 0.97 Å, facing 1 N at 2.12 Å (O–H···N 149°)", "H10": "1 O at 0.98 Å, facing 1 O at 1.84 Å (O–H···O 161°)", "Cd": "6 O at 2.27 to 2.52 Å and 1 N at 2.29 Å", "C1": "2 H at 1.09 Å (110° apart), 1 N at 1.45 Å and 1 C at 1.53 Å (N–C–C 109°)", "C2 and C8": "3 C at 1.39 to 1.49 Å", "C3, C4 and C9": "1 H at 1.08 Å and 2 C at 1.39 to 1.40 Å (C–C–C 119 to 120°)", "C5 and C11": "2 O at 1.25 to 1.28 Å (121° apart) and 1 C at 1.49 Å", "C6 and C10": "1 H at 1.08 Å and 2 N at 1.32 to 1.36 Å (N–C–N 109 to 113°)", "C7": "1 O at 1.35 Å and 2 C at 1.39 Å", "O1, O3 and O7": "1 C at 1.25 to 1.28 Å and 1 Cd at 2.27 to 2.52 Å (C–O–Cd 86 to 97°)", "O2": "2 H at 0.97 and 0.99 Å (104° apart)", "O4": "1 C at 1.28 Å and 2 Cd at 2.41 and 2.43 Å", "O5": "1 H at 0.98 Å and 1 C at 1.35 Å", "O6": "2 H at 0.98 and 0.99 Å (110° apart) and 1 Cd at 2.27 Å"}, "shortest_distances_of_other_pairs_Å": {"Cd–C": 2.74, "Cd–Cd": 3.86}, "lowest_mixture_of_other_formulas": [{"formula": "(NH4)2CO3·H2O", "space_group": "Pnma", "share_of_atoms": 0.312, "formation_energy_eV_per_atom": -0.855, "structure_is_from": "OQMD"}, {"formula": "NH4CH2O2N", "space_group": "Ibam", "share_of_atoms": 0.283, "formation_energy_eV_per_atom": -0.731, "structure_is_from": "the Materials Project"}, {"formula": "C", "share_of_atoms": 0.257}, {"formula": "CdCO3", "space_group": "R-3c", "share_of_atoms": 0.11, "formation_energy_eV_per_atom": -1.547, "structure_is_from": "the Materials Project"}, {"formula": "Cd(OH)2", "space_group": "Cm", "share_of_atoms": 0.037, "formation_energy_eV_per_atom": -1.19, "structure_is_from": "the Materials Project"}], "energy_above_that_mixture_meV_per_atom": 176}, "measured": ["Measured at an unlisted temperature: a = 7.619 Å, b = 9.581 Å, c = 10.527 Å, α = 85.45°, β = 69.83° and γ = 70.51° (Ding et al., CrystEngComm, 2014; COD 7214058). The relaxed volume is 6.0% smaller. In the measured cell, the relaxed fractional coordinates put every atom but H within 0.22 Å of its measured place, and every H within 0.56 Å. A measured place of H is often rough, above all where it was found with X-rays, which hardly see H and put it too near the atom that it is bonded to."], "notes_on_the_results": {"notes": ["DFT reaches this structure both by itself and after a learned potential has taken the relaxation's first steps. No distortion of lower symmetry was looked for, except any that an order of spins or orbitals brings, so the crystal may be unstable against one.", "Its volume ends 6% smaller than in the measured structure from which it began. The calculation leaves out thermal and zero-point expansion.", "Through its 1 N and 6 O, Cd shares an edge with 1 Cd. That count leaves out C.", "The strongest bonds, judged by their lengths, form layers and separate H₂O groups, and the shortest contact between those is H–O at 1.67 Å. Between atoms other than H it is O–O at 2.65 Å.", "No moments survive from a start with parallel spins.", "The band gap is indirect, from Γ to a point near k = (0.52, 0.32, 0.66). The least direct gap lies at the zone-boundary point k = (0, 0.5, −0.5). Here k is in the reciprocal axes of the conventional cell."]}, "run_times": {"relaxation_and_ground_state": ["The learned potential PET-MAD, first guess at the structure, which DFT may not use (68 atoms): 49 s on 4 vCPUs (AMD EPYC).", "r²SCAN+rVV10 single point, 2 runs (68 atoms, 18 k-points, spin-polarised): 19 to 22 s each on 16 vCPUs (AMD EPYC).", "r²SCAN+rVV10 relaxation, 4 runs (68 atoms): from 28 s (12 k-points, 8 steps) to 44 s (18 k-points, 14 steps) on 16 vCPUs (AMD EPYC), summing to 2.2 min.", "r²SCAN+rVV10 single point with band energies, 3 runs (68 atoms, 18 k-points): from 16 s (bands at 15 k-points) to 32 s (bands at 77 k-points) on 16 vCPUs (AMD EPYC), summing to 75 s.", "Together these used 70 vCPU-minutes."]}}